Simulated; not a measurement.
{"formula": "CaRh2O4", "space_group": "Pnma", "property": "quasiparticle band gap", "method": {"name": "G₀W₀ from r²SCAN, without phonons or spin–orbit coupling, but for the values that name the coupling", "program": "dft", "known_error": "In our tests on nine compounds of Fe, Co, Ni, Ru or Pt without moments, whose gaps are under 3 eV, G₀W₀ from r²SCAN missed the measured gap by 0.25 eV on average, and was usually too wide."}, "notes": ["For the gap with spin–orbit coupling, each band edge is moved as the coupling moves it in r²SCAN.", "Excitons absorb light below this gap: by some tens of meV in a covalent semiconductor, by up to several tenths of an eV in an oxide, and by 1 to 4 eV where molecular ions or separate groups, such as NO₂⁻ or VO₄³⁻, hold them.", "The DFT code gives the quasiparticle levels, and our own scripts extrapolate them in plane waves and k-points and interpolate them onto a denser mesh of k-points.", "Coordinates of k are in the reciprocal axes of the conventional cell."], "caution": "Some of these results are doubtful; see the notes after them.", "structure": {"cell": {"a": 9.027, "b": 3.116, "c": 10.775}, "sites": [["Ca", "4c", 0.2348, 0.25, 0.161], ["Rh", "4c", 0.0529, 0.25, 0.3838], ["Rh", "4c", 0.0911, 0.25, 0.9019], ["O", "4c", 0.0878, 0.25, 0.5733], ["O", "4c", 0.307, 0.25, 0.8323], ["O", "4c", 0.3818, 0.25, 0.5275], ["O", "4c", 0.4597, 0.25, 0.2888]], "relaxed_in": "r²SCAN", "starting_structure": "a measured one from the Crystallography Open Database"}, "values": {"band_gap_eV": 2.24, "gap_type": "indirect, but nearly direct", "valence_top_at": "zone-boundary point k = (0.5, 0, 0)", "conduction_bottom_at": "Γ", "least_direct_gap_eV": 2.26, "least_direct_gap_at": "Γ", "numerical_error_eV": 0.06, "quasiparticle_weight_at_valence_top": 0.72, "quasiparticle_weight_at_conduction_bottom": 0.74, "gap_between_the_same_states_in_r²SCAN_eV": 1.23, "gap_between_the_same_states_with_bare_exchange_eV": 11.6, "band_gap_with_spin_orbit_eV": 2.24, "least_direct_gap_with_spin_orbit_eV": 2.27}, "ground_state": {"method": "r²SCAN", "program": "dft", "energy_above_hull_meV_per_atom": 0, "band_gap_eV": 1.22, "magnetic_order": "none"}, "notes_on_the_results": {"notes": ["Other k-points, in another valley or along a flat band, lie so near an edge in energy that whether the gap is direct is too close to tell. Taken at face value, the valence band is 0.02 eV lower at Γ than at the zone-boundary point k = (0.5, 0, 0).", "In r²SCAN the valence-band top is at Γ, where G₀W₀'s band is too near its own top to tell which is higher.", "On 24 k-points, with the screening and the empty bands cut off at 100 eV, G₀W₀'s gap is an unconverged 2.10 eV. Extrapolating the mesh, from 10 and 24 points, changes that by 0.00 eV. Extrapolating the basis, by runs with harder PAW files and cutoffs of up to 260 eV on a coarser mesh, and by a remainder that is fitted to higher cutoffs in small cells, changes it by +0.14 eV. The numerical error is about ±0.06 eV, mostly from the basis.", "Spin–orbit coupling changes r²SCAN's gap by under 0.02 eV."]}, "run_times": {"this_property": ["G₀W₀@r²SCAN quasiparticle energies with their ground state, 4 runs (28 atoms): from 20 s (3 k-points, 824 bands, 100 eV screening cutoff) to 70 s (10 k-points, 824 bands, 100 eV screening cutoff) on 4 vCPUs (AMD EPYC), summing to 3.2 min.", "G₀W₀@r²SCAN quasiparticle energies with their ground state, 2 runs (28 atoms): 58 s (3 k-points, 3,022 bands, 260 eV screening cutoff) and 62 s (24 k-points, 824 bands, 100 eV screening cutoff) on 16 vCPUs (AMD EPYC).", "r²SCAN single point with band energies, 2 runs (28 atoms, 40 k-points): 17 s (bands at 1 k-point) and 34 s (bands at 9 k-points) on 4 vCPUs.", "r²SCAN+SOC single point with band energies (28 atoms, 40 k-points, with a search for the band edges over many further k-points): 32 s on 16 vCPUs (AMD EPYC).", "Together these used 57 vCPU-minutes."]}}